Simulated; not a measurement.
{"formula": "Ca2TiPt4Ga3", "space_group": "P-4m2", "property": "magnetic ground state among collinear orders", "method": {"name": "r²SCAN", "program": "dft", "known_error": "On metals with no moment on V to Ni or in an f shell in our tests, it told rightly whether a magnet has a net moment or is an antiferromagnet in 4 of 7, gave moments to 7 of 18 that have no magnetic order, and made weak magnets' moments several times too large. Its competing phases and elements may have used any of our builds. Put on one zero, their energies agreed within 0.13 meV per atom in nine of ten, but about one magnetic run in fifty ended in another state."}, "notes": ["The moments are spins alone, and a site's is that within a sphere whose radius is about 0.4 of its atom's shortest bond.", "The values with spin–orbit coupling rest on a further run, with no atom moved and the spins started along c. All the others leave it out."], "caution": "Some of these results are doubtful; see the notes after them.", "structure": {"cell": {"a": 4.108, "c": 11.075}, "sites": [["Ca", "2g", 0, 0.5, 0.2572], ["Ti", "1a", 0, 0, 0], ["Pt", "1c", 0.5, 0.5, 0.5], ["Pt", "1d", 0, 0, 0.5], ["Pt", "2g", 0, 0.5, 0.8587], ["Ga", "1b", 0.5, 0.5, 0], ["Ga", "2g", 0, 0.5, 0.6327]], "relaxed_in": "r²SCAN", "starting_structure": "a calculated one from the Alexandria database"}, "values": {"magnetic_order": "antiferromagnetic", "kind_of_order_is_decided_in_this_method": true, "net_moment_μB_per_formula_unit": 0.0, "site_moments_μB": {"Ti": [0.28, -0.28]}, "with_spin_orbit": {"sizes_of_spin_moments_μB": {"Ti": 0.2}}, "without_it_on_the_same_k_points": {"sizes_of_spin_moments_μB": {"Ti": 0.26}}, "list_of_orders": [{"order": "the ground state's order (spins opposed in all of the Ti–Ti pairs at 4.11 Å and all at 11.05 Å)", "energy_meV_per_magnetic_atom": -10.0}, {"order": "spins opposed in all of the Ti–Ti pairs at 4.11 Å and none at 11.05 Å", "energy_meV_per_magnetic_atom": -8.2}, {"order": "spins opposed in none of the Ti–Ti pairs at 4.11 Å and all at 11.05 Å", "energy_meV_per_magnetic_atom": -0.5}, {"order": "parallel spins", "energy_meV_per_magnetic_atom": 0}]}, "ground_state": {"method": "r²SCAN", "program": "dft", "energy_above_hull_meV_per_atom": 23}, "notes_on_the_results": {"notes": ["By their coarse meshes of k-points, the list's energies can be several meV off.", "Spins are opposed in all of the Ti–Ti pairs at 4.11 Å and in none at 5.81 Å. The spins form alternating (111) layers, 2.8 Å apart. DFT often gives a metal weak moments that the real one lacks, so this one's may not be real.", "This is the lowest state found from seven collinear starts. The list's distances and energies, per Ti, are from rougher runs with fewer k-points, on the structure relaxed from parallel spins. With the two compared states relaxed and with the full k-points, this state lies 9.1 meV per Ti below parallel spins. The list leaves out the state without moments, which lies at +5.4."]}}